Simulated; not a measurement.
{"formula": "BiCuMgS3", "space_group": "P2_1/m", "property": "surface energy and band edges", "of": {"face": "(1 0 -1)", "terminations": ["2 S, with Cu at 1.23 Å beneath it as cut", "S, with Bi at 1.33 Å beneath it as cut"]}, "method": {"name": "r²SCAN on a slab", "program": "dft"}, "notes": ["The cut breaks 10.5 Bi–S (2.81 to 3.11 Å), 5.3 Mg–S (2.71 Å) and 2.6 Cu–S (2.43 Å) bonds per nm², besides 2.6 Bi–Cu (3.17 Å) contacts, for the two new faces together.", "The slab's two sides differ, so its energy and stress are their means, and any pair of numbers is in the order of the terminations.", "The slab is bare and stoichiometric. A learned potential (PET-OMat) chose its cut.", "The values leave out spin–orbit coupling.", "The remaining notes are on the crystal's structure and ground state.", "The ground state's two gaps alone don't show whether spin–orbit coupling has inverted the bands.", "r²SCAN puts Cu's and Ag's filled d levels too high, so such a compound's gap is typically 0.6 to 1.1 eV too narrow, and can close.", "With spin–orbit coupling a gap in r²SCAN is usually too narrow, unless the bands are inverted, so it needn't be nearer the real one than the gap without."], "caution": "Some of these results are doubtful; see the notes after them.", "values": {"mean_surface_energy_J_per_m2": null, "ionisation_energy_eV": null, "electron_affinity_eV": null}, "structure": {"cell": {"a": 7.793, "b": 3.857, "c": 8.235, "beta": 103.99}, "sites": [["Bi", "2e", 0.1905, 0.25, 0.2154], ["Cu", "2e", 0.0888, 0.25, 0.566], ["Mg", "2e", 0.6665, 0.25, 0.1682], ["S", "2e", 0.0993, 0.25, 0.8631], ["S", "2e", 0.5734, 0.25, 0.8517], ["S", "2e", 0.766, 0.25, 0.4816]], "relaxed_in": "r²SCAN", "starting_structure": "a calculated one from the Alexandria database", "slab": {"atoms": 72, "thickness_A": 18.9, "surface_cell": {"a": 7.71, "b": 9.87, "gamma": 90.0}}}, "ground_state": {"method": "r²SCAN", "program": "dft", "energy_above_hull_meV_per_atom": 78, "magnetic_order": "none"}, "notes_on_the_results": {"notes": ["As cut, the slab has an electric field inside, from a polar cut or from charge that passes between its sides, and it wasn't relaxed. Another termination of this face needn't have one. Such a field tilts a slab's levels, and makes its energy depend on its thickness. So its figures are unreliable, and none is given as a value."], "on_the_method": {"known_error": "None applies, since it gives no value."}}, "run_times": {"this_property": ["The learned potential PET-OMat, first guess at the structure, which DFT may not use (12 atoms): 8 s on 4 vCPUs (Intel Xeon).", "The learned potential PET-OMat, screening and relaxations of candidate slabs, 3 runs (at most 128 atoms): from 56 s (1 face) to 7.0 min (13 faces) on 16 vCPUs (AMD EPYC), summing to 9.8 min.", "r²SCAN relaxation in a fixed cell, 6 runs (cell with vacuum): from 13 s (24 atoms, 18 k-points, 6 steps) to 67 s (72 atoms, 9 k-points, 9 steps) on 16 vCPUs, summing to 3.4 min.", "r²SCAN single point, 12 runs: from 7 s (24 atoms, 80 k-points) to 1.8 min (72 atoms, 48 k-points, cell with vacuum) on 16 vCPUs, summing to 6.1 min.", "r²SCAN single point, 4 runs: from 35 s (12 atoms, 144 k-points) to 47 s (24 atoms, 10 k-points, cell with vacuum) on 4 vCPUs (Intel Xeon), summing to 2.7 min.", "r²SCAN single point with band energies, 3 runs (cell with vacuum): from 25 s (36 atoms, 24 k-points, bands at 21 k-points) to 90 s (36 atoms, 32 k-points, bands at 26 k-points) on 16 vCPUs, summing to 3.0 min.", "r²SCAN single point with band energies, 2 runs (12 atoms, bands at 1 k-point): 11 s (80 k-points) and 22 s (72 k-points) on 4 vCPUs (Intel Xeon).", "HSE06 single point with band energies (12 atoms, 72 k-points, bands at 4 k-points): 20 s on 16 vCPUs (AMD EPYC).", "HSE06 single point, 3 runs (cell with vacuum): from 29 s (24 atoms, 10 k-points) to 99 s (48 atoms, 9 k-points) on 16 vCPUs (AMD EPYC), summing to 3.1 min.", "Together these used 7.1 vCPU-hours.", "These runs were for 4 cuts of its faces together."]}}